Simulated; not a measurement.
{"formula": "La2Pt4GaSi3", "space_group": "P-4m2", "property": "plasma frequency and Fermi velocity", "method": {"name": "r²SCAN", "program": "The DFT code and BoltzTraP2 26.3.1", "known_error": "In our tests on 28 metals, its plasma frequencies missed the measured ones by 13% in the median and were mostly too high, most of all in the magnets Fe and FeSn, at 1.7 and 2.6 times the measured."}, "notes": ["BoltzTraP2 interpolated the bands from 680 irreducible k-points. The sums over the Fermi surface are at 300 K, without spin–orbit coupling. The plasma frequency is Drude's, unscreened. All electrons are taken to have one mean free path λ, which isn't calculated. Correlations that make electrons heavier are left out."], "values": {"plasma_frequency_eV": 4.25, "rms_fermi_velocity_1e5_m_per_s": 5.23, "resistivity_times_mean_free_path_1e-16_ohm_m2": 14.8, "lowest_plasma_frequency_eV": 1.88, "highest_plasma_frequency_eV": 5.03, "resistivity_times_mean_free_path_along_best_axis_1e-16_ohm_m2": 10.6, "resistivity_times_mean_free_path_along_worst_axis_1e-16_ohm_m2": 71.0}, "structure": {"cell": {"a": 4.314, "c": 9.977}, "sites": [["La", "2g", 0, 0.5, 0.2541], ["Pt", "1a", 0, 0, 0], ["Pt", "1b", 0.5, 0.5, 0], ["Pt", "2g", 0, 0.5, 0.6305], ["Ga", "1c", 0.5, 0.5, 0.5], ["Si", "1d", 0, 0, 0.5], ["Si", "2g", 0, 0.5, 0.8743]], "relaxed_in": "r²SCAN", "starting_structure": "a calculated one from the Alexandria database"}, "ground_state": {"method": "r²SCAN", "program": "dft", "energy_above_hull_meV_per_atom": 2, "magnetic_order": "none"}, "notes_on_the_results": {"notes": ["The plasma frequency is 5.03 eV in the ab plane and 1.88 along c, with a root mean square of 4.25. On their own k-mesh, these sums have 0.47 states per eV and atom at the Fermi level.", "The resistivity times λ is 10.6 × 10⁻¹⁶ Ω m² in the ab plane and 71.0 along c, with a harmonic mean of 14.8."]}, "run_times": {"this_property": ["r²SCAN single point with band energies (10 atoms, 256 k-points, bands at 50 k-points): 21 s on 4 vCPUs (AMD EPYC).", "r²SCAN single point with band energies, 6 runs (10 atoms, 256 k-points): from 16 s (bands at 126 k-points) to 29 s (bands at 680 k-points) on 16 vCPUs (AMD EPYC), summing to 2.3 min.", "BoltzTraP2, band interpolation and Boltzmann transport, 4 runs (10 atoms, 7 bands): from 5 s (50 irreducible k-points) to 8 s (680 irreducible k-points) on 4 vCPUs (AMD EPYC), summing to 25 s.", "Together these used 40 vCPU-minutes."]}}